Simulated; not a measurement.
{"title": "A matched pair for the selective deposition of TiO₂: Ti(NMe₂)₄, with AcOH as the inhibitor, on Ru(0001) and on Si₃N₄", "precursor": "Ti(NMe₂)₄ [tetrakis(dimethylamido)titanium]", "inhibitor": "AcOH [acetic acid]", "co-reactant": "H₂O [water]", "series": ["Selective deposition: each precursor, after AcOH [acetic acid], on two surfaces. The first is bare Ru(0001), and the second is amorphous Si₃N₄ with 4.3 NH₂ and 4.3 NH per nm²", "Selective deposition: Ti(NMe₂)₄ [tetrakis(dimethylamido)titanium], after each inhibitor, on two surfaces. The first is bare Ru(0001), and the second is amorphous Si₃N₄ with 4.3 NH₂ and 4.3 NH per nm²"], "method": "Plane-wave PAW DFT, on periodic slabs. Learned potentials quenched any glass and proposed the poses and paths, and r²SCAN+rVV10 refined the lowest, so it gives the structures, bond lengths and charges. The other functionals' energies are single points on those structures, with hybrids only where the slab has a gap. A lower pose or path may exist, and only a few sorts of first reaction were searched. On a layer those were up to three sorts at what is left of the surface, and one attack on the inhibitor.", "known_errors": "Such calculations failed our test of whether they predict a measured selectivity. A kinetic rule, which we fixed beforehand, turned their energies into a call of growth on one surface, on the other, or with no selectivity. It was right for 22 of 50 published cases (44%), where always saying “no selectivity” is right for 25. Of the 25 selective cases it got 6 and had 3 backwards, and it called 9 of the other 25 selective. Where all the functionals agreed it was right for 19 of 38. On 24 further cases it got 11, as does that same guess. This tests the slabs, the energies and that rule together, and says nothing of any one energy's accuracy. The simpler comparisons of rates that are given here weren't tested themselves, and neither they nor the methods' agreement should be read as a forecast of whether or where a film grows. Each surface is one small, ideal patch, which is taken to stay as it is. A rate is that of the most reactive site that was found, however scarce, so a face with few such sites can seem as reactive as one with many. Steps, grain boundaries, dirt, later reactions, the precursor's decomposition in the gas and the growth of nuclei are left out, so a ratio of first steps' rates isn't a film's selectivity. This method's transition states missed our check against measurements: r²SCAN+rVV10 put 18 of 19, mostly of small molecules on silicon and metals, lower against the gas than experiments do, and was off by 0.38 eV on average (76% of their mean size, or 3.7 decades in a rate at 250 °C), and rev-vdW-DF2 by 0.30 eV (59%). A second check judged r²SCAN+rVV10's mean errors by pass marks that we fixed beforehand. Its measurements are mostly of small molecules, and its desorptions mostly of weakly bound ones, near 200 K. The 55 free-energy barriers to desorption from metals were 22% off, mostly too high, which passes, but is no better than guessing one value for all (rev-vdW-DF2 was 30% off, mostly too low, and misses). Without Au and Ag r²SCAN+rVV10's error is 32%, which would miss. The 31 on bare oxides and graphite were 18% off, which passes (rev-vdW-DF2 was 29% off, and misses). The 20 prefactors of desorption were 1.5 decades off, mostly too high, which only just passes, but is no better than guessing one value for all. The 16 free-energy barriers to a first reaction on metals were 26% off, mostly too low, which misses (rev-vdW-DF2 was 26% off, mostly too low, and misses). The 14 free-energy barriers to a layer's decomposition on metals were 51% off, mostly too high, which misses, and is no better than guessing one value for all (rev-vdW-DF2 was 50% off, and misses). The worst was four times too high, in a perfect layer that left its fragments no free site, and 3 more layers gave no value. The 10 chances that a precursor reacts at a collision were 4.2 decades off, too high in 8, which misses, and is no better than guessing one value for all (rev-vdW-DF2 was 4.0 decades off, too high in 8, and misses). About half of those references are our estimates from the dose that saturates a face, whereas the calculation is for its best site. The 12 chances that H₂ or CH₄ reacts at a collision with a metal were 1.6 decades off, too high in 12, which passes (rev-vdW-DF2 was 1.0 decades off, too high in 10, and passes). The 43 full layers' densities were 27% off, which misses. On metals the outcome was right for 42 of 43 molecules that react on heating, and 18 of 27 that leave whole, which misses. Another 5 of its slowest cases hadn't ended. No rate was checked for a precursor of Mo, Ru or Hf, on a native oxide, or for any precursor on a layer. The Si₃N₄ slab isn't in its lowest form. The values here count from the slab as it was prepared, unless they say otherwise.", "definitions": "Energies are electronic ones, in eV, with no zero-point term. A binding energy, a top and a reaction energy count from the surface and the molecule apart, and are negative where they lie lower. A reaction's top is its highest saddle, or what stands in for one, and its products may lie higher still. Its barrier is that top above the whole molecule's bound state, as it's given. No barrier was searched between that state and the gas or a path's start, so the desorption barrier is taken as the binding's size. A reaction's values are those of the site where its path was followed, and its product may lie lower at another. A table of the fastest reaction's rates takes each method's own fastest at each temperature. But on a layer each reaction's way in from the gas was followed too, and gives the top where it's the harder step. A layer's loss counts from the intact layer, with any co-reactant apart. It's that of one of the better-held molecules, so a weaker one may go sooner, and the last ones later. A method that has no value for it is given r²SCAN+rVV10's in the fates. Those and the uptakes are a freshly dosed layer's, before any co-reactant. A star marks what is bound to the surface, and ·H a molecule or ligand that has taken up a hydrogen.", "rates": {"about": "Rates are by transition-state theory, from each named method's energies on r²SCAN+rVV10's structures, with a value for each temperature. The spread is the range of the methods' logarithms. rev-vdW-DF2 and optB88-vdW are close kin, so their agreement shows little. Gases are ideal, with their translation, rigid rotation, symmetry number and spin. Calculated vibrations are r²SCAN+rVV10's harmonic ones, of the whole molecule and of the surface's light atoms that it engages. A small imaginary one counts as real, and any under 50 cm⁻¹ is raised to that. Estimated vibrations come from a rule of ours, which turns a gas's rigid motions into soft vibrations and is fitted to calculated ones, so their prefactors are only typical ones. On 919 calculated states, most of them outside that fit, it misses the free energy's thermal part by 12% on average (about 13-fold in a rate at 280 °C), and by far more with bulky ligands, so it's shifted to match a like calculated state where there is one. For a bulky precursor that is bonded or reacting on an insulator's layer, that shift instead comes from fits of ours to how tightly its structure is held, made on about 4,000 calculated states. With each face left out in turn, they miss those states' thermal part by 5% on average (about threefold in a rate at 250 °C). They're less sure in the most crowded states, and at a top that is no saddle. On a conductor's layer the same fits are used, and are less sure, since they were made on insulators. They're corrected there by half of their mean miss on the clean face, for that precursor or else for others. Every site is taken to cover 0.2 nm², to match the calculated one, to ignore its neighbours and to trap each molecule that strikes it while it's empty. Desorption follows from that by detailed balance. “At once” marks a constant over kT/h, about 10¹³ s⁻¹, where this theory fails and no spread is given. A reaction's rate is how fast an unreacted site is converted for good, if that were its only reaction. A product can fall back until its by-product leaves, or until a further step uses it up, which is assumed to take a second. Only the time that a site spends unreacted is counted, so a rate can exceed that step's. A layer's group that leaves as a molecule counts as lost only once it's in the gas. An H atom that splits off an arriving molecule on a metal is assumed not to return. The rate includes the wait for a molecule, so it can't exceed the collisions, and methods that all reach that limit may still differ on the barrier. Tunnelling, other conformers and a weakly bound molecule's free gliding are left out, so the spread isn't the whole error. These are single steps on an ideal face, and not rates of growth.", "celsius": [150, 250, 350], "pressures_Pa": {"precursor": 10, "inhibitor": 100, "co-reactant": 100}}, "surfaces": {"Ru(0001)": {"is": "bare Ru(0001)", "work_function_eV": {"r²SCAN+rVV10": 5.15}}, "Si₃N₄": {"is": "amorphous Si₃N₄ with 4.3 NH₂ and 4.3 NH per nm²", "note": "This is one patch of 1.2 nm² of one glass, whose sites differ from each other and from other patches'. Its top has tetrahedra that share an edge, which may be unusually reactive.", "slab's_band_edges_from_the_vacuum_eV": {"r²SCAN+rVV10": {"highest_filled": -4.53, "lowest_empty": -0.76}, "HSE06-D3(BJ)": {"highest_filled": -5.15, "lowest_empty": -0.75}}}}, "precursor_on_the_clean_surfaces": {"Ru(0001)": {"cell": "1.01 nm², 64 atoms before the gas, 3×3 k-points and 510 eV", "doubts": ["Some of these results are doubtful; see the notes after them."], "whole_molecule": {"held_by": "3 bonds between its Ti and the face's Ru and 3 bonds between its N and the face's Ru", "shortest_distances_Å": {"its Ti to the face's Ru": 2.76, "its N to the face's Ru": 2.16}, "its_most_stretched_bond": "Ti–N, by 8%", "bader_charge_of_the_bound_molecule_e": -0.11, "binding_energy_eV": {"r²SCAN+rVV10": -3.74, "rev-vdW-DF2": -3.02, "optB88-vdW": -2.98, "spread": "0.76 eV (20%)"}, "vibrations": "calculated", "desorption": {"log10_prefactor_per_second_at_250_C": 23.8, "log10_rate_constant_per_second": {"r²SCAN+rVV10": [-20.6, -12.1, -6.3], "rev-vdW-DF2": [-12.0, -5.1, -0.5], "optB88-vdW": [-11.5, -4.8, -0.2], "spread": [9.1, 7.3, 6.1]}}}, "fastest_reaction_by_r²SCAN+rVV10_at_250_C": {"equation": "Ti(NMe₂)₄ → C₈H₂₃N₄Ti* + H*, by C–H scission", "doubts": ["Some of these results are doubtful; see the notes after them."], "sort": "scission of one of its C–H bonds", "lengths_at_its_top_Å": {"C–H, parting": 1.52}, "bader_charge_of_the_gas's_atoms_at_its_end_e": -0.6, "reaction_energy_eV": {"r²SCAN+rVV10": -4.35, "rev-vdW-DF2": -3.58, "optB88-vdW": -3.42, "spread": "0.93 eV (21%)"}, "vibrations": "calculated", "log10_prefactor_per_second_at_250_C": 13.1, "notes_on_the_results": {"doubts": ["On its path the molecule comes near its periodic image, so the values include that contact."]}}, "other_reactions": [{"equation": "Ti(NMe₂)₄ → Ti(NMe₂)₃* + NMe₂*", "no_result": "DFT followed it, but its top, its product or its rate was unsound, so its values are left out. As calculated it wasn't clearly faster than those that are given, though it might be."}], "notes_on_the_results": {"doubts": ["The bound molecule comes within 3.0 Å of its periodic image, so its energy includes that contact."]}}, "Si₃N₄": {"cell": "1.16 nm², 105 atoms before the gas, 1×1 k-points and 510 eV", "whole_molecule": {"held_by": "1 hydrogen bond between its N and the face's H", "shortest_distances_Å": {"its N to the face's H": 2.11}, "bader_charge_of_the_bound_molecule_e": 0.01, "binding_energy_eV": {"r²SCAN+rVV10": -0.92, "rev-vdW-DF2": -0.82, "optB88-vdW": -1.13, "HSE06-D3(BJ)": -1.04, "ωB97M-V": -1.0, "spread": "0.31 eV (34%)"}, "vibrations": "calculated", "desorption": {"log10_prefactor_per_second_at_250_C": 18.4, "log10_rate_constant_per_second": {"r²SCAN+rVV10": [8.6, 10.5, 11.8], "rev-vdW-DF2": [9.8, 11.5, 12.6], "optB88-vdW": [6.1, 8.5, 10.1], "HSE06-D3(BJ)": [7.2, 9.3, 10.8], "ωB97M-V": [7.7, 9.7, 11.1], "spread": [3.7, 3.0, 2.5]}}}, "fastest_reaction_by_r²SCAN+rVV10_at_250_C": {"equation": "N–H* + Ti(NMe₂)₄ → N–Ti(NMe₂)₃* + HNMe₂", "sort": "exchange of its NMe₂ with the face's N–H", "lengths_at_its_top_Å": {"N–H, parting": 1.28, "H–N, forming": 1.3, "Ti–N, forming": 2.3}, "reaction_energy_with_the_by_product_in_the_gas_eV": {"r²SCAN+rVV10": -0.63, "rev-vdW-DF2": -0.52, "optB88-vdW": -0.76, "HSE06-D3(BJ)": -0.83, "ωB97M-V": -0.77, "spread": "0.31 eV (49%)"}, "the_same_with_the_product_settled_to_a_lower_form_which_the_rates_do_not_use_eV": {"r²SCAN+rVV10": -0.74, "rev-vdW-DF2": -0.64, "optB88-vdW": -0.87, "HSE06-D3(BJ)": -0.95, "ωB97M-V": -0.87, "spread": "0.31 eV (42%)"}, "desorption_barrier_of_the_by_product_eV": {"r²SCAN+rVV10": 0.23, "rev-vdW-DF2": 0.15, "optB88-vdW": 0.28, "HSE06-D3(BJ)": 0.11, "ωB97M-V": 0.18, "spread": "0.17 eV (74%)"}, "vibrations": "calculated", "log10_prefactor_per_second_at_250_C": 10.4}}}, "inhibitor_on_the_clean_surfaces": {"Ru(0001)": {"cell": "1.01 nm², 64 atoms before the gas, 3×3 k-points and 540 eV", "whole_molecule": {"held_by": "1 bond between its O and the face's Ru", "shortest_distances_Å": {"its O to the face's Ru": 2.15}, "its_most_stretched_bond": "O–H, by 4%", "bader_charge_of_the_bound_molecule_e": -0.04, "binding_energy_eV": {"r²SCAN+rVV10": -1.11, "rev-vdW-DF2": -0.92, "optB88-vdW": -0.95, "spread": "0.19 eV (17%)"}, "vibrations": "calculated", "desorption": {"log10_prefactor_per_second_at_250_C": 16.7, "log10_rate_constant_per_second": {"r²SCAN+rVV10": [4.2, 6.6, 8.2], "rev-vdW-DF2": [6.4, 8.4, 9.7], "optB88-vdW": [6.1, 8.1, 9.5], "spread": [2.2, 1.8, 1.5]}}}, "fastest_reaction_by_r²SCAN+rVV10_at_250_C": {"equation": "AcOH → OAc* + H*, by O–H scission", "doubts": ["Some of these results are doubtful; see the notes after them."], "sort": "scission of its O–H bond", "lengths_at_its_top_Å": {"O–H, parting": 1.25}, "bader_charge_of_the_gas's_atoms_at_its_end_e": -0.89, "vibrations": "calculated and estimated", "log10_prefactor_per_second_at_250_C": 12.8, "notes_on_the_results": {"doubts": ["Its reaction energy is that of a lower form of the product, to which no way was calculated."]}}, "other_reactions": [{"equation": "AcOH → C₂H₃O₂* + H*, by C–H scission", "doubts": ["Some of these results are doubtful; see the notes after them."], "notes_on_the_results": {"doubts": ["Its reaction energy is that of a lower form of the product, to which no way was calculated."]}}]}, "Si₃N₄": {"cell": "1.16 nm², 105 atoms before the gas, 1×1 k-points and 540 eV", "whole_molecule": {"held_by": "1 hydrogen bond between its H and the face's N and 2 hydrogen bonds between its O and the face's H", "shortest_distances_Å": {"its H to the face's N": 1.56, "its O to the face's H": 1.89}, "its_most_stretched_bond": "O–H, by 8%", "bader_charge_of_the_bound_molecule_e": -0.1, "binding_energy_eV": {"r²SCAN+rVV10": -1.02, "rev-vdW-DF2": -0.93, "optB88-vdW": -1.04, "HSE06-D3(BJ)": -1.05, "ωB97M-V": -0.95, "spread": "0.12 eV (12%)"}, "vibrations": "calculated", "desorption": {"log10_prefactor_per_second_at_250_C": 18.2, "log10_rate_constant_per_second": {"r²SCAN+rVV10": [6.9, 9.0, 10.5], "rev-vdW-DF2": [7.9, 9.9, 11.2], "optB88-vdW": [6.6, 8.9, 10.3], "HSE06-D3(BJ)": [6.5, 8.8, 10.3], "ωB97M-V": [7.8, 9.8, 11.1], "spread": [1.4, 1.1, 0.9]}}}, "fastest_reaction_by_r²SCAN+rVV10_at_250_C": {"equation": "NH₂* + AcOH → OAc* + NH₃", "doubts": ["Some of these results are doubtful; see the notes after them."], "sort": "condensation of its O–H with the face's N–H group", "lengths_at_its_top_Å": {"O–H, parting": 1.55, "H–N, forming": 1.07, "Si–O, forming": 2.17}, "reaction_energy_with_the_by_product_in_the_gas_eV": {"r²SCAN+rVV10": -0.68, "rev-vdW-DF2": -0.58, "optB88-vdW": -0.68, "HSE06-D3(BJ)": -0.63, "ωB97M-V": -0.69, "spread": "0.11 eV (16%)"}, "desorption_barrier_of_the_by_product_eV": {"r²SCAN+rVV10": 0.33, "rev-vdW-DF2": 0.28, "optB88-vdW": 0.34, "HSE06-D3(BJ)": 0.29, "ωB97M-V": 0.34, "spread": "0.06 eV (18%)"}, "vibrations": "calculated and estimated", "log10_prefactor_per_second_at_250_C": 13.3, "notes_on_the_results": {"doubts": ["Its top has no imaginary vibration among the atoms that were moved, so it's very flat, or needs more of the face to move."]}}, "other_reactions": [{"equation": "AcOH → OAc* + H*, by O–H scission, opening one of the face's Si–N bonds", "notes_on_the_results": {"doubts": ["At 250 °C its product mostly falls back."]}}]}}, "inhibitor_layers": {"Ru(0001)": {"form": "a layer of C₂H₃O₂ from AcOH, held by O–Ru bonds (AcOH → C₂H₃O₂* + ½ H₂)", "molecules_in_the_cell": 12, "molecules_per_nm2": 7.6, "height_Å": 4.6, "bonds_to_the_face": {"O–Ru": {"for_each_molecule": 2.0, "mean_Å": 2.08}}, "share_of_the_face_hidden_from_above": 0.99, "widest_opening_from_above_Å": 0.4, "widest_opening_with_one_missing_Å": 2.1, "energy_of_adding_the_first_eV": {"r²SCAN+rVV10": -1.55, "rev-vdW-DF2": -1.35, "optB88-vdW": -1.44, "spread": "0.20 eV (13%)"}, "loss_by_heat": {"equation": "C₂H₃O₂* → C₂H₃O* + O*", "doubts": ["An acid's layer on a metal may also decompose by C–H scission, which wasn't searched, and so may go far sooner than this.", "Some of these results are doubtful; see the notes after them."], "reaction_energy_eV": {"r²SCAN+rVV10": 2.07, "rev-vdW-DF2": 2.01, "optB88-vdW": 2.04, "spread": "0.06 eV (3%)"}, "vibrations": "calculated and estimated", "log10_rate_of_crossing_its_top_per_molecule_per_second": {"r²SCAN+rVV10": [-19.1, -12.9, -8.7], "rev-vdW-DF2": [-18.3, -12.3, -8.2], "optB88-vdW": [-19.3, -13.0, -8.8], "spread": [1.0, 0.7, 0.6]}, "notes_on_the_results": {"doubts": ["By r²SCAN+rVV10 at 250 °C its product mostly falls back, so its rate of crossing is an upper limit on its decomposing by this path.", "In C₂H₃O₂* → C₂H₃O* + O* nothing was followed to the gas. Its products lie where the path ended, which may be far above their lowest places. So the molecule may decompose nearly as fast as it crosses that top."]}}, "loss_by_H₂O": {"equation": "C₂H₃O₂* + H₂O → AcOH + OH*", "doubts": ["Some of these results are doubtful; see the notes after them."], "note": "In r²SCAN+rVV10 its top is crossed far faster than this, and the rate is set by the escape of what leaves.", "reaction_energy_with_the_by_product_adsorbed_eV": {"r²SCAN+rVV10": 0.48, "rev-vdW-DF2": 0.65, "optB88-vdW": 0.63, "spread": "0.17 eV (35%)"}, "reaction_energy_with_the_by_product_in_the_gas_eV": {"r²SCAN+rVV10": 1.57, "rev-vdW-DF2": 1.38, "optB88-vdW": 1.5, "spread": "0.19 eV (12%)"}, "vibrations": "calculated", "log10_rate_per_molecule_per_second": {"r²SCAN+rVV10": [-10.6, -7.1, -4.7], "rev-vdW-DF2": [-8.4, -5.7, -4.3], "optB88-vdW": [-9.8, -6.5, -4.5], "spread": [2.2, 1.4, 0.4]}, "notes_on_the_results": {"doubts": ["This is of H₂O's binding. The face has rearranged under the bound molecule, in that 1 of its Ru–O bonds parted. The binding includes that, and no barrier to it was searched for."]}}}, "Si₃N₄": {"form": "a layer of C₂H₃O₂ from AcOH, held by O–Si bonds, in place of some of the face's NH₂ (AcOH + NH₂* → C₂H₃O₂* + NH₃)", "molecules_in_the_cell": 5, "molecules_per_nm2": 4.3, "height_Å": 2.9, "bonds_to_the_face": {"O–Si": {"for_each_molecule": 1.0, "mean_Å": 1.67}}, "hydrogen_bonds": {"the face's N–H to its O": {"for_each_molecule": 0.6, "mean_Å": 2.16}}, "share_of_the_face_hidden_from_above": 0.73, "widest_opening_from_above_Å": 3.4, "widest_opening_with_one_missing_Å": 3.4, "face's_protons_left_in_the_cell": {"N–H": 5}, "energy_of_adding_the_first_eV": {"r²SCAN+rVV10": -0.74, "rev-vdW-DF2": -0.68, "optB88-vdW": -0.79, "HSE06-D3(BJ)": -0.7, "ωB97M-V": -0.77, "spread": "0.11 eV (15%)"}, "loss_by_heat": {"equation": "C₂H₃O₂* + H* → AcOH", "doubts": ["Some of these results are doubtful; see the notes after them."], "note": "In r²SCAN+rVV10 its top is crossed far faster than this, and the rate is set by the escape of what leaves.", "reaction_energy_with_the_by_product_adsorbed_eV": {"r²SCAN+rVV10": 1.95, "rev-vdW-DF2": 1.85, "optB88-vdW": 1.94, "HSE06-D3(BJ)": 1.97, "ωB97M-V": 2.05, "spread": "0.20 eV (10%)"}, "reaction_energy_with_the_by_product_in_the_gas_eV": {"r²SCAN+rVV10": 4.13, "rev-vdW-DF2": 3.84, "optB88-vdW": 4.05, "HSE06-D3(BJ)": 4.16, "ωB97M-V": 4.24, "spread": "0.40 eV (10%)"}, "vibrations": "calculated", "log10_rate_per_molecule_per_second": {"r²SCAN+rVV10": [-30.1, -20.9, -14.6], "rev-vdW-DF2": [-26.7, -18.1, -12.3], "optB88-vdW": [-29.2, -20.1, -14.0], "HSE06-D3(BJ)": [-30.4, -21.1, -14.9], "ωB97M-V": [-31.4, -21.9, -15.5], "spread": [4.7, 3.8, 3.2]}, "notes_on_the_results": {"doubts": ["One of its bonds parts where no saddle was located, so its saddle is that of another stage.", "Its saddle is very loose, or another motion's.", "The layer is crowded, in that its weakest molecule gains 0.3 eV less than a lone one in r²SCAN+rVV10. Any one molecule's loss can relieve that, so a fast loss may only thin the layer."]}}, "loss_by_H₂O": {"equation": "C₂H₃O₂* + H₂O → AcOH + OH*", "doubts": ["Some of these results are doubtful; see the notes after them."], "reaction_energy_with_the_by_product_in_the_gas_eV": {"r²SCAN+rVV10": -0.06, "rev-vdW-DF2": -0.08, "optB88-vdW": 0.02, "HSE06-D3(BJ)": -0.05, "ωB97M-V": 0.03, "spread": "0.11 eV"}, "vibrations": "calculated", "log10_rate_per_molecule_per_second": {"r²SCAN+rVV10": [-3.3, -2.5, -2.0], "rev-vdW-DF2": [-3.9, -3.0, -2.4], "optB88-vdW": [-3.5, -2.7, -2.1], "HSE06-D3(BJ)": [-5.0, -3.9, -3.1], "ωB97M-V": [-4.0, -3.1, -2.5], "spread": [1.7, 1.4, 1.1]}, "notes_on_the_results": {"doubts": ["One of its bonds parts where no saddle was located, so its saddle is that of another stage.", "The layer is crowded, in that its weakest molecule gains 0.3 eV less than a lone one in r²SCAN+rVV10. Any one molecule's loss can relieve that, so a fast loss may only thin the layer."]}}}}, "precursor_on_a_full_layer": {"Ru(0001)": {"whole_molecule": {"held_by": "no bond or hydrogen bond, going by distances", "shortest_distances_Å": {"its H to an inhibitor's H": 2.24}, "height_of_its_Ti_above_the_undisturbed_layer's_highest_heavy_atom_Å": 4.1, "bader_charge_of_the_bound_molecule_e": 0.01, "binding_energy_eV": {"r²SCAN+rVV10": -0.56, "rev-vdW-DF2": -0.47, "optB88-vdW": -0.75, "spread": "0.28 eV (50%)"}, "vibrations": "estimated", "desorption": {"log10_rate_constant_per_second": {"r²SCAN+rVV10": ["at once", "at once", "at once"], "rev-vdW-DF2": ["at once", "at once", "at once"], "optB88-vdW": [11.2, 12.7, "at once"]}}}}, "Si₃N₄": {"cell": "1.16 nm², with 125 atoms in the slab and its layer, 1×1 k-points and a cutoff of 540 eV", "whole_molecule": {"held_by": "no bond or hydrogen bond, going by distances", "shortest_distances_Å": {"its N to an inhibitor's H": 2.49}, "height_of_its_Ti_above_the_undisturbed_layer's_highest_heavy_atom_Å": 2.0, "bader_charge_of_the_bound_molecule_e": 0.04, "binding_energy_eV": {"r²SCAN+rVV10": -0.87, "rev-vdW-DF2": -0.73, "optB88-vdW": -1.12, "HSE06-D3(BJ)": -0.84, "ωB97M-V": -0.99, "spread": "0.39 eV (45%)"}, "vibrations": "estimated", "desorption": {"log10_prefactor_per_second_at_250_C": 18.8, "log10_rate_constant_per_second": {"r²SCAN+rVV10": [9.8, 11.5, 12.7], "rev-vdW-DF2": [11.5, 12.9, "at once"], "optB88-vdW": [6.9, 9.2, 10.7], "HSE06-D3(BJ)": [10.2, 11.9, 13.0], "ωB97M-V": [8.4, 10.4, 11.7], "spread": [4.6, 3.7, null]}}}, "fastest_reaction_by_r²SCAN+rVV10_at_250_C": {"equation": "N–H* + Ti(NMe₂)₄ → N–Ti(NMe₂)₃* + HNMe₂", "sort": "exchange of its NMe₂ with the face's N–H", "lengths_at_its_top_Å": {"N–H, parting": 1.32, "H–N, forming": 1.31, "Ti–N, forming": 3.77}, "reaction_energy_with_the_by_product_in_the_gas_eV": {"r²SCAN+rVV10": 0.3, "rev-vdW-DF2": 0.6, "optB88-vdW": 0.25, "HSE06-D3(BJ)": 0.4, "ωB97M-V": 0.19, "spread": "0.41 eV (137%)"}, "desorption_barrier_of_the_by_product_eV": "The products lie under 0.1 eV higher apart than where the path ended, which may be a strained state.", "vibrations": "calculated and estimated", "log10_prefactor_per_second_at_250_C": 10.2}, "other_reactions": [{"equation": "[C₂H₃O₂]* + Ti(NMe₂)₄ → NMe₂* + [C₂H₃O₂]Ti(NMe₂)₃, where the inhibitor's group is in square brackets", "doubts": ["Some of these results are doubtful; see the notes after them."], "r²SCAN+rVV10": {"reaction_energy_with_the_by_product_in_the_gas_eV": -0.55}, "notes_on_the_results": {"doubts": ["Its product is a lower form that another search met, perhaps at another place, and no path to that form was searched."]}}]}}, "precursor_on_a_layer_with_one_molecule_missing": {"Ru(0001)": {"whole_molecule": {"held_by": "no bond or hydrogen bond, going by distances", "shortest_distances_Å": {"its H to an inhibitor's H": 2.19}, "height_of_its_Ti_above_the_undisturbed_layer's_highest_heavy_atom_Å": 4.0, "bader_charge_of_the_bound_molecule_e": 0.01, "binding_energy_eV": {"r²SCAN+rVV10": -0.58, "rev-vdW-DF2": -0.49, "optB88-vdW": -0.76, "spread": "0.27 eV (47%)"}, "vibrations": "estimated", "desorption": {"log10_rate_constant_per_second": {"r²SCAN+rVV10": ["at once", "at once", "at once"], "rev-vdW-DF2": ["at once", "at once", "at once"], "optB88-vdW": [11.2, 12.7, "at once"]}}}, "fastest_reaction_by_r²SCAN+rVV10_at_250_C": {"equation": "Ti(NMe₂)₄ → C₈H₂₃N₄Ti* + H*, by C–H scission", "doubts": ["Some of these results are doubtful; see the notes after them."], "sort": "scission of one of its C–H bonds", "lengths_at_its_top_Å": {"C–H, parting": 1.82}, "reaction_energy_eV": {"r²SCAN+rVV10": 0.12, "rev-vdW-DF2": 0.38, "optB88-vdW": 0.05, "spread": "0.33 eV (275%)"}, "vibrations": "estimated", "log10_prefactor_per_second_at_250_C": 10.3, "notes_on_the_results": {"doubts": ["By r²SCAN+rVV10 at 250 °C its H could return within a second, so its rate holds only if that H is carried off.", "Its product has a TiC₈H₂₃N₄ with no bond to the face or the layer. Whether that would stay wasn't calculated."]}}, "other_reactions": [{"equation": "[C₂H₃O₂]* + Ti(NMe₂)₄ → NMe₂* + [C₂H₃O₂]Ti(NMe₂)₃*, where the inhibitor's group is in square brackets", "doubts": ["Some of these results are doubtful; see the notes after them."], "r²SCAN+rVV10": {"reaction_energy_eV": 0.17}, "notes_on_the_results": {"doubts": ["Its product is a neutral TiC₈H₂₁N₃O₂ with no bond to the face or the layer, which could desorb. That wasn't calculated, so its rate isn't that of anything's staying, and leaves out any escape before that product falls back.", "Its product's acid group has another O that could also bond to the Ti. That chelate wasn't searched for, and may be lower."]}}]}, "Si₃N₄": {"cell": "1.16 nm², with 121 atoms in the slab and its layer, 1×1 k-points and a cutoff of 540 eV", "whole_molecule": {"held_by": "no bond or hydrogen bond, going by distances", "shortest_distances_Å": {"its H to an inhibitor's H": 2.21}, "height_of_its_Ti_above_the_undisturbed_layer's_highest_heavy_atom_Å": 1.6, "bader_charge_of_the_bound_molecule_e": 0.02, "binding_energy_eV": {"r²SCAN+rVV10": -0.88, "rev-vdW-DF2": -0.7, "optB88-vdW": -1.08, "HSE06-D3(BJ)": -0.88, "ωB97M-V": -1.01, "spread": "0.38 eV (43%)"}, "vibrations": "estimated", "desorption": {"log10_prefactor_per_second_at_250_C": 18.8, "log10_rate_constant_per_second": {"r²SCAN+rVV10": [9.7, 11.4, 12.6], "rev-vdW-DF2": [11.8, "at once", "at once"], "optB88-vdW": [7.3, 9.5, 11.0], "HSE06-D3(BJ)": [9.7, 11.5, 12.6], "ωB97M-V": [8.2, 10.3, 11.6], "spread": [4.5, null, null]}}}, "other_reactions": [{"equation": "[C₂H₃O₂]* + Ti(NMe₂)₄ → NMe₂* + [C₂H₃O₂]Ti(NMe₂)₃, where the inhibitor's group is in square brackets", "r²SCAN+rVV10": {"reaction_energy_with_the_by_product_in_the_gas_eV": -0.75}}]}}, "comparison": {"about": "These are calculated steps on ideal slabs, and no forecast of whether or where a film grows, even where the methods agree. A rule that we built on such steps called 22 of 50 published cases of selective deposition rightly (44%), where always saying “no selectivity” gets 25. What follows comes from the same states as the rates above. The precursor's uptake is how often an empty site gains it for at least a second. Where the bound molecule stays that long, every collision is assumed to count, less any that a calculated saddle before that state turns back. Otherwise it's the collisions times the chance of its likeliest reaction that leaves its central atom there. It has a range where a product can fall back or carry that atom off, or where the whole molecule, if it ignored its neighbours, would fill most sites but leaves within a second, as the further step that uses that state up takes a second or no time. Where r²SCAN+rVV10 has a by-product leave within that second, its calculated exit is the further step, and gives no range. By our own criterion the inhibitor stays where a lone molecule takes the layer's form within 100 s at 100 Pa, and then can't return to the gas within a second. A form that loses an H to a metal, or an acidic one to a bare metallic nitride's N or a metal's adsorbed O (whose hop to the metal is assumed), stays instead unless it's over 0.2 eV uphill in free energy, with that H adsorbed or gone as H₂ at 0.1 Pa, and always where we lack the H's energy. The layer is then taken to be complete, unless heat removes one of its molecules, or takes one over the top of a scission on a metal (other than a β hydrogen's), within a second, which may only thin it, and the precursor then has no rate. Nor has it where a form that wouldn't last crosses such a top, or loses one of two fragments other than H, sooner than it returns to the gas. Otherwise, where no form stays the surface is taken to be clean, though a few molecules may still break there, and where only another form does, whose layer wasn't calculated, the precursor has no rate. A layer is full by our own cut-off on what a further molecule gains, and a missing molecule's site is as it was before the inhibitor came. Further bonds, cross-links and reactions of a molecule's leftover ligands are left out, and only a few sorts of loss were searched. A form that has given off a by-product is assumed not to return, though on a hydroxylated oxide it might, by taking a neighbouring OH's proton.", "the_inhibitor's_fate": {"Ru(0001)": {"note": "These leave out a possible way of decomposing, which wasn't searched.", "r²SCAN+rVV10": ["stays", "stays", "stays"], "rev-vdW-DF2": ["stays", "stays", "stays"], "optB88-vdW": ["stays", "stays", "stays"]}, "Si₃N₄": {"r²SCAN+rVV10": ["stays", "stays", "stays"], "rev-vdW-DF2": ["stays", "stays", "stays"], "optB88-vdW": ["stays", "stays", "stays"], "HSE06-D3(BJ)": ["stays", "stays", "stays"], "ωB97M-V": ["stays", "stays", "stays"]}}, "log10_of_the_precursor's_uptake_on_Ru(0001)_over_that_on_Si₃N₄": {"without the inhibitor": {"r²SCAN+rVV10": [3.3, 4.2, 4.8], "rev-vdW-DF2": [4.9, 5.5, 5.9], "optB88-vdW": [1.1, 2.4, 3.3], "spread": [3.8, 3.1, 2.6]}}, "at_250_C": {"the inhibitor": "By r²SCAN+rVV10, on Ru(0001) the inhibitor stays, and on Si₃N₄ it stays. On Ru(0001) the layer may decompose far sooner than calculated, by a scission that wasn't searched. On Si₃N₄ H₂O removes a better-held molecule of the layer in very roughly 10^3 s (C₂H₃O₂* + H₂O → AcOH + OH*, -0.1 eV), which may only thin it, as it's crowded. What that leaves can differ from the calculated gap.", "without the inhibitor": "By r²SCAN+rVV10, on Ru(0001) the precursor binds by 3.7 eV and stays, and is assumed to be taken up at every collision, which is an upper limit, as any barrier on its way in is left out. On Si₃N₄ the precursor is taken up by reacting (N–H* + Ti(NMe₂)₄ → N–Ti(NMe₂)₃* + HNMe₂), at about 10^0 s⁻¹. Its calculated uptake is at least tenfold faster on Ru(0001) by all 3 methods. It's over 1 s⁻¹ on both by optB88-vdW."}}}